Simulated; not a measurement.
{"formula": "CaSnS3", "space_group": "R-3", "property": "dielectric response", "method": {"name": "r²SCAN perturbation theory, at 0 K", "program": "dft", "known_error": "In our tests against measurements, in r²SCAN, electronic permittivities of main-group and closed-shell compounds were typically 4% too high (65 crystals), and static ones under 20 were 4% off (85, mostly measured at room temperature)."}, "notes": ["The indices and the reflectance, at normal incidence, hold well below the gap and above the vibrations, and the polarisability is by Clausius and Mossotti's relation. A single permittivity is a mean over directions, and the single index and the reflectance follow from the mean electronic permittivity. The principal indices are listed lowest first, and the birefringence is their spread.", "Tensors have x along a and y in the plane of a and b, and a Born tensor is that of the atom at its site's listed position, with a row for each direction of the field.", "The listed frequencies are harmonic, at Γ and transverse, with each degenerate set given once. Stability away from Γ wasn't calculated.", "The values leave out spin–orbit coupling.", "The remaining notes are on the crystal's structure and ground state.", "The gap in r²SCAN is typically 20 to 30% too narrow, by our tests."], "caution": "Some of these results are doubtful; see the notes after them.", "values": {"static_permittivity": 13.4, "electronic_permittivity": 6.05, "ionic_permittivity": 7.36, "refractive_index": 2.46, "principal_refractive_indices": [2.362, 2.506, 2.506], "birefringence": 0.144, "reflectance_below_the_gap": 0.178, "electronic_polarisability_Å3_per_formula_unit": 18.0, "static_permittivity_tensor": [[13.8, 0, 0], [0, 13.8, 0], [0, 0, 12.5]], "electronic_permittivity_tensor": [[6.28, 0, 0], [0, 6.28, 0], [0, 0, 5.58]], "born_charges_e": [{"site": "Ca", "mean": 2.65, "tensor": [[2.45, 0.21, 0], [-0.21, 2.45, 0], [0, 0, 3.04]]}, {"site": "Sn", "mean": 4.13, "tensor": [[4.6, -0.09, 0], [0.09, 4.6, 0], [0, 0, 3.21]]}, {"site": "S", "mean": -2.26, "tensor": [[-2.39, -0.35, 0.49], [-0.27, -2.31, -0.15], [0.53, -0.38, -2.08]]}], "infrared_active_frequencies_cm-1": [130, 148, 186, 213, 250, 269, 279, 299], "permittivity_that_each_adds": [1.11, 1.07, 1.14, 0.39, 2.55, 0.78, 0.24, 0.07], "other_optical_frequencies_cm-1": [86, 116, 126, 143, 203, 212, 225, 289, 329, 337], "highest_polar_longitudinal_frequency_cm-1": 347}, "structure": {"cell": {"a": 6.68, "c": 18.642}, "sites": [["Ca", "6c", 0, 0, 0.1431], ["Sn", "6c", 0, 0, 0.3421], ["S", "18f", 0.0166, 0.3812, 0.9214]], "relaxed_in": "r²SCAN", "starting_structure": "a calculated one from the Open Quantum Materials Database"}, "ground_state": {"method": "r²SCAN", "program": "dft", "energy_above_hull_meV_per_atom": 66, "magnetic_order": "none"}, "notes_on_the_results": {"notes": ["The k-mesh may be coarse for the vibrations. It wasn't refined further, since a small error in their forces would change the static permittivity by under 4%.", "Of the 7.36 that the ions add to the mean permittivity, 2.55 comes from the vibration at 250 cm⁻¹ (kinetic energy 79% S and 13% Sn), 1.14 from that at 186 cm⁻¹ (60% S and 35% Ca) and 1.11 from that at 130 cm⁻¹ (35% Sn, 33% S and 32% Ca). The polar vibrations' mean frequency, weighted by what each adds and taken over inverse squares, is 187 cm⁻¹.", "The lowest optical vibration's kinetic energy is 87% Sn and 11% S, and the highest one's 91% S.", "The structure's symmetry forbids piezoelectricity."]}, "run_times": {"this_property": ["r²SCAN DFPT Γ-point phonons, permittivity and Born charges with their ground state (10 atoms, 4×4×4 k-mesh, further k-points of its own for the field's response): 13 s on 16 vCPUs (AMD EPYC)."]}}